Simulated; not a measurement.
{"formula": "BiWSbO6", "space_group": "C2", "property": "dielectric response", "method": {"name": "r²SCAN perturbation theory, at 0 K", "program": "dft", "known_error": "In our tests of r²SCAN on salts of Pb or Bi, without spin–orbit coupling, the static permittivity was typically 17% from the measured one and up to 68% (12 crystals), and no electronic permittivity under 10 was compared with a measurement."}, "notes": ["r²SCAN can greatly overstate the polar distortion of a salt of Pb or Bi, and the frequencies and the static permittivity may then be well off.", "The indices and the reflectance, at normal incidence, hold well below the gap and above the vibrations, and the polarisability is by Clausius and Mossotti's relation. A single permittivity is a mean over directions, and the single index and the reflectance follow from the mean electronic permittivity. The principal indices are listed lowest first, and the birefringence is their spread.", "Tensors have x along a and y in the plane of a and b, and a Born tensor is that of the atom at its site's listed position, with a row for each direction of the field. An element's sites are numbered in the structure's order.", "The listed frequencies are harmonic, at Γ and transverse, with each degenerate set given once. Stability away from Γ wasn't calculated.", "The static permittivity is for a cell that keeps its shape, so it leaves out any part from a piezoelectric strain.", "The remaining notes are on the crystal's structure and ground state.", "With spin–orbit coupling a gap in r²SCAN is usually too narrow, so it needn't be nearer the real one than the gap without."], "caution": "Some of these results are doubtful; see the notes after them.", "values": {"static_permittivity": 23.2, "electronic_permittivity": 5.28, "ionic_permittivity": 17.9, "refractive_index": 2.3, "principal_refractive_indices": [2.256, 2.311, 2.327], "birefringence": 0.07, "reflectance_below_the_gap": 0.155, "electronic_polarisability_Å3_per_formula_unit": 17.9, "static_permittivity_tensor": [[28.4, 0, -1.7], [0, 18.7, 0], [-1.7, 0, 22.4]], "electronic_permittivity_tensor": [[5.41, 0, 0.01], [0, 5.09, 0], [0.01, 0, 5.34]], "born_charges_e": [{"site": "Bi", "mean": 4.53, "tensor": [[4.29, 0.82, -0.32], [-0.04, 4.9, 0.15], [-0.13, 0.12, 4.41]]}, {"site": "W1", "mean": 7.19, "tensor": [[7.65, 0, 0.13], [0, 6.52, 0], [0.21, 0, 7.42]]}, {"site": "W2", "mean": 7.38, "tensor": [[7.92, 0, -0.22], [0, 6.57, 0], [-0.17, 0, 7.65]]}, {"site": "Sb", "mean": 4.05, "tensor": [[4.02, 0.73, 0.32], [-0.01, 3.86, -0.14], [0.12, -0.17, 4.28]]}, {"site": "O1", "mean": -2.6, "tensor": [[-1.21, 0.1, 0.19], [0.16, -2.93, -2.07], [0.22, -2.36, -3.67]]}, {"site": "O2", "mean": -2.44, "tensor": [[-1.15, 0.08, -0.16], [0.16, -2.76, 1.95], [-0.2, 2.08, -3.41]]}, {"site": "O3", "mean": -2.77, "tensor": [[-4.39, -1.71, 0.45], [-0.79, -2.26, -0.17], [0.46, -0.08, -1.64]]}, {"site": "O4", "mean": -2.76, "tensor": [[-4.38, -1.62, -0.41], [-0.85, -2.37, 0.14], [-0.47, 0.04, -1.53]]}, {"site": "O5", "mean": -2.65, "tensor": [[-2.48, -0.18, 0.65], [-0.37, -2.5, -0.13], [1.11, -0.23, -2.97]]}, {"site": "O6", "mean": -2.66, "tensor": [[-2.49, -0.19, -0.68], [0.09, -2.47, -0.04], [-1.12, -0.37, -3.01]]}], "infrared_active_frequencies_cm-1": [24, 38, 61, 75, 86, 99, 101, 105, 109, 118, 130, 142, 161, 162, 167, 176, 176, 202, 207, 210, 220, 255, 284, 295, 303, 307, 312, 315, 319, 328, 371, 388, 400, 402, 405, 417, 426, 427, 502, 511, 528, 569, 616, 626, 701, 721, 722, 756, 826, 838, 1005], "permittivity_that_each_adds": [0.12, 0.98, 1.95, 0.41, 3.62, 0.08, 0.14, 0.07, 0.89, 0.02, 0.01, 0.07, 0.01, 0.09, 0.0, 0.26, 0.05, 0.02, 1.1, 0.0, 0.32, 0.09, 0.0, 1.01, 0.22, 0.0, 1.68, 0.04, 1.64, 0.35, 0.07, 0.01, 0.06, 0.16, 0.0, 0.06, 0.02, 0.04, 0.0, 0.2, 0.38, 0.62, 0.15, 0.0, 0.52, 0.05, 0.0, 0.32, 0.02, 0.01, 0.0], "other_optical_frequencies_cm-1": [], "highest_polar_longitudinal_frequency_cm-1": 1005}, "structure": {"cell": {"a": 16.363, "b": 5.648, "c": 5.505, "beta": 90.09}, "sites": [["Bi", "4c", 0.1756, 0, 0.0138], ["W", "2a", 0, 0.5661, 0], ["W", "2b", 0, 0.07, 0.5], ["Sb", "4c", 0.1727, 0.4658, 0.4877], ["O", "4c", 0.0089, 0.3619, 0.7523], ["O", "4c", 0.0082, 0.8689, 0.7466], ["O", "4c", 0.1128, 0.1397, 0.4663], ["O", "4c", 0.1099, 0.6403, 0.0331], ["O", "4c", 0.2447, 0.3163, 0.239], ["O", "4c", 0.2563, 0.8139, 0.2592]], "relaxed_in": "r²SCAN", "starting_structure": "a calculated one from the Materials Project"}, "ground_state": {"method": "r²SCAN", "program": "dft", "energy_above_hull_meV_per_atom": 13, "magnetic_order": "none"}, "notes_on_the_results": {"notes": ["The k-mesh may be coarse for the vibrations. It wasn't refined further, since a small error in their forces would change the static permittivity by under 4%.", "Of the 17.9 that the ions add to the mean permittivity, 3.62 comes from the vibration at 86 cm⁻¹ (kinetic energy 68% Bi, 13% O and 13% W), 1.95 from that at 61 cm⁻¹ (45% W, 28% Bi, 17% O and 10% Sb) and 1.68 from that at 312 cm⁻¹ (88% O). The lowest vibration that adds 0.1 or more is at 24 cm⁻¹ (93% O), and adds 0.12. The polar vibrations' mean frequency, weighted by what each adds and taken over inverse squares, is 90 cm⁻¹.", "The lowest optical vibration's kinetic energy is 93% O, and the highest one's 98% O.", "The lowest vibration at Γ, at 24 cm⁻¹, is too near zero to tell whether the crystal would distort.", "The remaining notes are on the crystal's structure and ground state.", "Without spin–orbit coupling, a wide gap in r²SCAN of an oxide of Bi is typically within about 10% of the measured edge of absorption."]}, "run_times": {"this_property": ["r²SCAN DFPT Γ-point phonons, permittivity and Born charges with their ground state (18 atoms, 60 k-points, further k-points of its own for the field's response): 4.1 min on 4 vCPUs (AMD EPYC 9R45)."]}}